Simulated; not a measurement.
{"title": "Diffusion of Li through TiAl₃, by Al vacancies", "series": ["Guests in TiAl₃, on the Al site", "Li in intermetallic compounds, on a host atom's site"], "method": "Plane-wave PAW DFT in our DFT code, in a neutral periodic cell of the ideal crystal, of fixed size, at 0 K, with no zero-point energy or spin–orbit coupling. The learned potential PET-MAD-S 1.6 proposed starting structures, and gives none of the values. r²SCAN relaxed them with quicker settings: a 2×2×2 k-mesh, a smearing of 0.2 eV, coarser grids, larger cores for a host's late metals, and plane waves that fade out around 390 eV. r²SCAN's energies are single points at those structures, on a 6×6×5 mesh (interpolated from a coarser one) with that cutoff at 390 eV and a search for lower electronic and magnetic states, and are extrapolated from a smearing of 0.1 eV to none. PBEsol, RPBE and optB86b-vdW gave single points on the coarse mesh, with spin only where r²SCAN has moments and with those structures stretched to each one's own lattice, and take r²SCAN's correction for the mesh.", "search": "The potential found 19 forms and tried 63 paths between them. r²SCAN then made 16 relaxations, screened the saddles that could matter by single points, and made 8 climbing-image elastic bands, from bent starts. No saddle's vibrations were calculated. The search allows one vacancy, within 5.2 Å of the guest, and at most one host atom on a wrong site, so it leaves out clusters of vacancies. This is diffusion through the perfect lattice, while in a real film grain boundaries are often much faster.", "definitions": "The migration barrier is the highest saddle of the lowest path found on which the guest can travel without end, over the defect's lowest form. The pair has to travel as a whole, so the vacancy must also get round the guest, or leave it and come back. A binding energy is positive where the two attract. The activation energies are the highest saddle over the lone guest on its site, with and without the cost of making the vacancy, and hold at low temperature while few guests are paired. But where a vacancy costs less than the binding energy, most guests on these sites are paired in equilibrium, so the one with equilibrium vacancies counts from the pair, and equals the migration barrier. Clusters aren't allowed for. A guest that prefers another sort of site has to pay that difference too. A removed host atom goes to a reservoir at either of two limits. Each is where the host meets that pure element (hexagonal close-packed Ti; face-centred cubic Al) or, if that comes first, where the other element's vacancies cost nothing. Each method has its own limits, which are named as in r²SCAN. These are outer bounds, which ignore antisites, the host's other compounds and any that the guest would form. A relaxation volume is by how much the defect would swell the crystal at a fixed shape (which the bulk modulus also assumes), and directions are on the conventional cell's three axes.", "known_errors": "Against measurements, the main method's activation energies with equilibrium vacancies, taken at a pure element's chemical potential or midway between the two and not at these records' narrower limits, were 51% off on average (2.25 eV, and at worst 101% too high, for Mo in MoSi₂) for 10 cases in TiC, ZrC, NbC, NiAl, MoSi₂, TiSi₂, CoSi₂ and TiN, and 9 were too high. That misses our mark for the values. The other functionals erred alike. The cell's size and the search's limits explain a part. The rest, which wasn't tested, is probably that real samples are off stoichiometry, and diffuse by clusters of defects or along boundaries. So diffusion in a real film may be many decades faster. The barrier wasn't checked apart from the other terms. In tests, a final mesh 1.6 times as dense moved 9 barriers by 0.01 eV on average (0.4% of their size, and 0.03 eV at most), and 21 vacancies' formation energies by 0.03 eV on average (1.4% of their size, and 0.13 eV at most). Cells of twice the size moved 14 barriers by 0.09 eV on average (3.0% of their size, and 0.39 eV at most), and 12 vacancies' formation energies by 0.07 eV on average (2.3% of their size, and 0.29 eV at most). VASP in our DFT code's place moved 7 barriers by 0.01 eV on average (0.3% of their size, and 0.02 eV at most), and 4 vacancies' formation energies by 0.01 eV on average (0.3% of their size, and 0.02 eV at most). The search can miss a lower path or form. Of 53 routes that a test searched again, twice as hard and with other potentials, 4 ended with a saddle or a resting form over 0.1 eV lower, and 2 with one that much higher, by up to 23% of the barrier. Binding energies are less sure in proportion. The denser mesh moved 7 of them by 0.03 eV on average (9% of their size, and 0.06 eV at most), and the larger cells moved 10 by 0.04 eV (10%, and 0.14 eV at most).", "doubts": ["Some of these results are doubtful; see the notes after them."], "host": {"name": "TiAl₃", "structure": "TiAl₃ type", "space_group": "I4/mmm (139)", "r²SCAN lattice constants, Å": [3.825, 3.825, 8.56], "r²SCAN bulk modulus, GPa": 115, "supercell": "108 sites, at least 11.48 Å from their images", "formation energy, eV per atom": {"r²SCAN": -0.43, "PBEsol": -0.4, "RPBE": -0.39, "optB86b-vdW": -0.4}, "r²SCAN mean Bader charges, e": {"Ti": 0.9, "Al": -0.3}, "r²SCAN chemical potentials, in eV from the pure elements'": {"Ti-rich": {"Ti": 0.0, "Al": -0.58}, "Al-rich": {"Ti": -1.74, "Al": 0.0}}}, "values": {"migration barrier, eV": {"r²SCAN": 1.41, "PBEsol": 1.2, "RPBE": 1.19, "optB86b-vdW": 1.17}, "vacancy's formation energy, eV": {"against pure Al": {"r²SCAN": 2.54, "PBEsol": 2.55, "RPBE": 2.28, "optB86b-vdW": 2.44}, "Ti-rich": {"r²SCAN": 1.97, "PBEsol": 2.02, "RPBE": 1.76, "optB86b-vdW": 1.9}, "Al-rich": {"r²SCAN": 2.54, "PBEsol": 2.55, "RPBE": 2.28, "optB86b-vdW": 2.44}}, "activation energy with equilibrium vacancies, eV": {"Ti-rich": {"r²SCAN": 2.98, "PBEsol": 2.82, "RPBE": 2.63, "optB86b-vdW": 2.66}, "Al-rich": {"r²SCAN": 3.56, "PBEsol": 3.35, "RPBE": 3.14, "optB86b-vdW": 3.2}}, "binding energy of the lowest pair, eV": {"r²SCAN": 0.39, "PBEsol": 0.4, "RPBE": 0.32, "optB86b-vdW": 0.41}, "activation energy at a fixed concentration of vacancies, eV": {"r²SCAN": 1.02, "PBEsol": 0.8, "RPBE": 0.87, "optB86b-vdW": 0.76}, "the path's highest hop that moves the guest": {"in which": "the guest moves 2.55 Å", "its top over the lowest pair, eV": {"r²SCAN": 0.98, "PBEsol": 0.87, "RPBE": 0.88, "optB86b-vdW": 0.88}}, "directions": "That barrier is for travel within the (0 0 1) plane or any equivalent. A vacancy that goes further than 5.2 Å from the guest wasn't tried, and might open more directions at that barrier.", "migration barrier in all three dimensions (an upper bound), eV": {"r²SCAN": 1.73, "PBEsol": 1.54, "RPBE": 1.47, "optB86b-vdW": 1.49}, "agreement": "r²SCAN, PBEsol, RPBE and optB86b-vdW put the migration barrier from 1.17 to 1.41 eV, a spread of 17% of r²SCAN's value."}, "rates": {"about": "Each is log₁₀ of a rate in s⁻¹, as ν exp(−E/kT) with that functional's energy. ν is 4.4 THz, the frequency in a sine-shaped well of the limiting hop's r²SCAN height, length and mass. That leaves out the entropy and the number of equivalent hops, which can add two or more decades, and an error of 0.1 eV is 0.75 decades at 400 °C.", "one pair's passages over the highest saddle": {"100 °C": {"r²SCAN": -6.4, "PBEsol": -3.6, "RPBE": -3.4, "optB86b-vdW": -3.2}, "400 °C": {"r²SCAN": 2.1, "PBEsol": 3.6, "RPBE": 3.8, "optB86b-vdW": 3.9}, "800 °C": {"r²SCAN": 6.0, "PBEsol": 7.0, "RPBE": 7.1, "optB86b-vdW": 7.1}}}, "the lowest form, in r²SCAN": {"form": "The guest is on a site of Al, 0.29 Å from its centre. Empty or shared site: Ti (2.4 Å from the guest). An atom of Ti (3.5 Å from the guest) stands on a site of Al.", "guest's nearest atoms' distances, Å": {"Al": [2.74, 2.74, 2.79, 2.79, 2.97, 2.98, 3.01, 3.01, 3.45], "Ti": [2.79, 2.8, 3.03, 3.52]}, "guest's Bader charge, e": 0.84, "guest's Bader volume, Å³": 3.5, "guest's moment, μB": 0.0, "relaxation volume, Å³": -0.1, "atoms around the guest (x y z from it, Å)": "Al -1.70 -0.25 -2.13; Al -1.70 -0.25 2.14; Al 0.26 1.72 -2.18; Al 0.26 1.72 2.18; Ti 2.18 1.75 0.00; Ti -1.73 -2.20 0.00; Al 2.10 -0.22 -2.09; Al 2.10 -0.22 2.10; Al 0.21 -2.15 -2.10; Al 0.21 -2.15 2.10; Ti 2.12 -2.16 0.00; Al 0.07 3.45 0.00"}, "the highest saddle, in r²SCAN": {"on a hop in which": "an atom of Al moves 2.65 Å", "that atom's nearest atoms' distances, Å": {"Ti": [2.63, 2.64], "Al": [2.64, 2.65, 2.91, 2.94, 2.96], "Li": [2.9]}, "guest's nearest atoms' distances, Å": {"Al": [2.63, 2.7, 2.76, 2.76, 2.84, 2.86, 2.9, 2.92], "Ti": [2.87, 2.91, 2.94, 2.95]}, "guest's Bader charge, e": 0.83, "guest's Bader volume, Å³": 3.3, "guest's moment, μB": 0.0, "relaxation volume, Å³": 0.5, "atoms around the guest (x y z from it, Å)": "Al -1.88 1.84 0.01; Al 1.98 -1.84 -0.01; Al 0.07 -1.82 2.07; Al 1.97 1.93 -0.01; Al 0.08 1.94 2.07; Al 1.96 0.04 -2.09; Ti 0.07 -1.88 -2.17; Al -2.72 -0.98 0.00; Ti -1.85 0.08 2.25; Al -1.84 0.06 -2.27; Ti 0.07 1.98 -2.17; Ti 2.02 0.05 2.15"}, "path": {"about": "Energies here are r²SCAN's with the quicker settings, over form A, which is the lowest with the final ones. These hops can be repeated without end, and each round advances the guest by 1.91 Å along [1 0 0] on average.", "forms": {"A": {"energy, eV": 0.0, "form": "The guest is on a site of Al, 0.29 Å from its centre. Empty or shared site: Ti (2.4 Å from the guest). An atom of Ti (3.5 Å from the guest) stands on a site of Al."}, "B": {"energy, eV": 0.67, "form": "The guest is on a site of Al, 0.08 Å from its centre. Empty site: Al (2.6 Å from the guest)."}, "C": {"energy, eV": 0.85, "form": "The guest is on a site of Al, 0.0 Å from its centre. Empty site: Al (3.8 Å from the guest)."}}, "hops": [{"from": "B", "to": "C", "in which": "an atom of Al moves 2.65 Å", "top, eV": 1.42}, {"from": "C", "to": "B", "in which": "an atom of Al moves 2.65 Å", "top, eV": 1.42}, {"from": "B", "to": "B", "in which": "the guest moves 2.55 Å", "top, eV": 0.97}]}, "notes_on_the_results": {"doubts": ["A host atom's hop limits the path, and atoms can take wrong sites well under its top. Cycles with two host atoms on wrong sites weren't tried, so the barrier is an upper bound.", "The host's atoms are arranged otherwise in the lowest pair than round the lone vacancy. The other methods take r²SCAN's choice for each, which may itself make their binding energies differ."]}, "run_times": ["r²SCAN relaxation of the perfect supercell, in our DFT code (108 atoms): 36 s on 16 vCPUs (AMD EPYC).", "r²SCAN single points at the full cutoff, on the fine mesh with a search for lower electronic states, and on the coarse mesh, in our DFT code, 9 runs (107 to 108 atoms): 503 to 2,205 s each on 16 vCPUs (AMD EPYC).", "single points in PBEsol, RPBE, optB86b-vdW, in our DFT code, 4 runs (107 to 108 atoms): 55 to 2,708 s each on 8 vCPUs (AMD EPYC).", "relaxations of a reference crystal or molecule in each functional, in our DFT code, 8 runs (2 to 4 atoms): 5 to 43 s each on 8 vCPUs (AMD EPYC).", "a search for forms and paths with the learned potential PET-MAD-S 1.6, which only proposes structures (107 atoms): 605 s on 8 vCPUs (AMD EPYC).", "a stretch of the search for the lowest path, which is many r²SCAN relaxations and elastic bands, in our DFT code (107 atoms): 1,962 s on 16 vCPUs (AMD EPYC).", "a search for single sites' forms with the learned potential PET-MAD-S 1.6, which only proposes structures, 2 runs (107 to 108 atoms): 164 to 367 s each on 4 vCPUs (AMD EPYC, Intel Xeon).", "r²SCAN relaxations of one site, in our DFT code, 2 runs (107 to 108 atoms): 90 to 139 s each on 8 vCPUs (AMD EPYC)."]}